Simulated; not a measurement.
{"formula": "Sc(OH)3", "space_group": "R-3", "property": "spin–orbit splittings at the band edges", "method": {"name": "r²SCAN with spin–orbit coupling", "program": "dft", "known_error": "In our tests on 11 semiconductors with no atom heavier than tellurium, r²SCAN's split-off energies were typically 5% under the measured ones (in Carrier and Wei, arXiv:cond-mat/0403409), while its gaps are usually too narrow, and its spin splittings have had only one test against measurement (Sakano et al., arXiv:1205.3005)."}, "notes": ["The bands, and so the gap, were made self-consistent with spin–orbit coupling, with no atom moved.", "The crystal has an inversion, which with time reversal keeps every level twofold, so no band's spins are split.", "Coordinates of k are in the reciprocal axes of the conventional cell.", "The remaining notes are on the crystal's structure and ground state.", "The gap in r²SCAN is typically 20 to 30% too narrow, by our tests."], "values": {"r²SCAN_gap_without_the_coupling_eV": 5.7, "r²SCAN_gap_with_the_coupling_eV": 5.7, "valence_top_at": "near k = (1, −0.21, 0.08)", "conduction_bottom_at": "zone-boundary point k = (0, 1, 0.5)", "valence_spin_splitting_meV": 0, "valence_spin_splitting_coefficient_α_eV_Å": 0, "conduction_spin_splitting_meV": 0, "conduction_spin_splitting_coefficient_α_eV_Å": 0}, "structure": {"cell": {"a": 11.159, "c": 6.752}, "sites": [["Sc", "3a", 0, 0, 0], ["Sc", "9e", 0.5, 0, 0], ["O", "18f", 0.0106, 0.161, 0.1797], ["O", "18f", 0.0508, 0.2744, 0.5979], ["H", "18f", 0.0242, 0.6005, 0.6515], ["H", "18f", 0.0723, 0.8829, 0.735]], "relaxed_in": "r²SCAN", "starting_structure": "a calculated one from the Materials Project"}, "ground_state": {"method": "r²SCAN", "program": "dft", "energy_above_hull_meV_per_atom": 0, "magnetic_order": "none"}, "notes_on_the_results": {"notes": ["Without the coupling, neither edge is a threefold level that lies clear of the other bands, so no split-off energy is given."]}, "run_times": {"this_property": ["r²SCAN+SOC single point with band energies (28 atoms, 32 k-points, with a search for the band edges over many further k-points): 7 s on 16 vCPUs (AMD EPYC)."]}}